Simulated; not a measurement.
{"formula": "LiMnCl4", "space_group": "P-1", "property": "Bader charges", "method": {"name": "r²SCAN+U+rVV10 (U = 1.7 eV on Mn), with Bader's analysis of the density", "program": "our DFT code", "known_error": "In our tests on over 100 crystals, our DFT code's and VASP's mean charges of an element differed by 0.01 e in the median, and by about 0.3 e at most, in perchlorates, where our DFT code's match a calculation with all the electrons."}, "notes": ["A Bader charge is not an oxidation state: in a salt it's usually smaller, and in an alloy it also counts how the atoms share the space.", "Our own script averages the atoms' charges, and gives any maximum of the density on a bond between two like atoms of a non-metal or metalloid to those atoms.", "The remaining notes are on the crystal's structure and ground state.", "In our tests on five chlorides and bromides, the gap in r²SCAN with a U was up to 1.5 eV too narrow.", "r²SCAN+U+rVV10 can choose the wrong magnetic order, or give one to a crystal that really has none."], "values": {"mean_charges_e": {"Li": 0.91, "Mn": 1.6, "Cl": -0.63}, "mean_basin_volumes_Å3": {"Li": 3.5, "Mn": 9.7, "Cl": 28.6}}, "structure": {"cell": {"a": 3.629, "b": 6.115, "c": 6.017, "alpha": 100.92, "beta": 102.27, "gamma": 92.24}, "sites": [["Li", "1a", 0, 0, 0], ["Mn", "1e", 0.5, 0.5, 0], ["Cl", "2i", 0.1462, 0.3829, 0.24], ["Cl", "2i", 0.408, 0.1495, 0.7713]], "relaxed_in": "r²SCAN+U+rVV10 (U = 1.7 eV on Mn)", "starting_structure": "a calculated one from the Alexandria database"}, "ground_state": {"method": "r²SCAN+U+rVV10", "program": "our DFT code", "energy_above_hull_meV_per_atom": 0, "magnetic_order": "antiferromagnetic"}, "run_times": {"this_property": ["Our DFT code, r²SCAN+U+rVV10 single point with Bader charges (12 atoms, 150 k-points, spin-polarised): 42 s on 16 vCPUs (Intel Xeon)."]}}